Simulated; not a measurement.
{"formula": "K2(H6TeO6)(NO3)2·2H2O", "space_group": "P2_1/c", "property": "orbital make-up of the electronic states", "method": {"name": "r²SCAN, with Löwdin's projections of the states", "program": "our DFT code", "known_error": "In our tests on 61 crystals, our DFT code and VASP agreed within 0.05 eV on a centre and 1 point on a share nine times in ten, but another choice of orbitals often changes a share by 10 to 60% of itself, and typically moves a centre by 0.1 eV, or by 0.3 for an early metal's d and 0.7 for a metal's p."}, "notes": ["Our DFT code projects the states on free atoms' orbitals, made orthogonal by Löwdin's method, and our own script averages over energy, so counts and shares are approximate.", "A shell's centre is the mean energy of the middle 80% of its filled states, over all its element's atoms, and its marks are the means around their 10% and 90% points. Its count includes its share of the bonds, so a formally empty shell has one too.", "What a shell has below the lowest energy that is counted, as in the 2s bands of N, O and F, is left out, so its count can be short.", "Energies are from the valence-band top, and states are counted down to −12 eV, or −17 for K 3p and Te 5s. A shell may have gaps between its marks, so its centre is a mean and needn't be a level. Weight in a distant band can pull a mark far out, and the centre too.", "The shares of the highest filled and the lowest empty state are means over any states that are degenerate with them. Those within 0.3 eV can differ, since a flatter band nearby can outweigh that state.", "The rest of the states lies in shells that aren't named, such as most elements' outer s, or in no orbital, as between the atoms. Most metals' empty p shells aren't projected on, so their neighbours' counts and shares take in part of that weight.", "These states are calculated without spin–orbit coupling, which would split Te 5p.", "The remaining notes are on the crystal's structure and ground state.", "The gap in r²SCAN is typically 20 to 30% too narrow, by our tests."], "values": {"filled_shells": {"K 3p": {"electrons_per_atom": 6.0, "centre_eV": -10.84, "lower_mark_eV": -11.1, "upper_mark_eV": -10.4}, "N 2p": {"electrons_per_atom": 1.8, "centre_eV": -7.53, "lower_mark_eV": -7.9, "upper_mark_eV": -7.0}, "H 1s": {"electrons_per_atom": 0.3, "centre_eV": -6.66, "lower_mark_eV": -8.9, "upper_mark_eV": -3.9}, "Te 5s": {"electrons_per_atom": 0.8, "centre_eV": -10.97, "lower_mark_eV": -11.1, "upper_mark_eV": -8.6}, "Te 5p": {"electrons_per_atom": 1.4, "centre_eV": -6.54, "lower_mark_eV": -7.8, "upper_mark_eV": -3.6}, "O 2p": {"electrons_per_atom": 4.8, "centre_eV": -3.2, "lower_mark_eV": -7.6, "upper_mark_eV": -1.0}}, "shares_within_0.3_eV_of_the_valence_band_top_percent": {"O 2p": 99, "the rest": 1}, "shares_within_0.3_eV_of_the_conduction_band_bottom_percent": {"O 2p": 48, "Te 5s": 21, "N 2p": 13, "H 1s": 5, "the rest": 13}, "shares_of_the_highest_filled_state_percent": {"O 2p": 99, "the rest": 1}, "shares_of_the_lowest_empty_state_percent": {"O 2p": 38, "Te 5s": 28, "H 1s": 8, "the rest": 26}}, "structure": {"cell": {"a": 6.935, "b": 7.103, "c": 13.161, "beta": 100.87}, "sites": [["K", "4e", 0.492, 0.0189, 0.1607], ["N", "4e", 0.3401, 0.0143, 0.3816], ["H", "4e", 0.0184, 0.0625, 0.8161], ["H", "4e", 0.1202, 0.0896, 0.6638], ["H", "4e", 0.0939, 0.6253, 0.1813], ["H", "4e", 0.1773, 0.1921, 0.5097], ["H", "4e", 0.2382, 0.7387, 0.4673], ["Te", "2a", 0, 0, 0], ["O", "4e", 0.0575, 0.6178, 0.6342], ["O", "4e", 0.1304, 0.5069, 0.217], ["O", "4e", 0.1422, 0.219, 0.0612], ["O", "4e", 0.2438, 0.6, 0.474], ["O", "4e", 0.2547, 0.5152, 0.9576], ["O", "4e", 0.3514, 0.177, 0.349], ["O", "4e", 0.409, 0.6213, 0.8408]], "relaxed_in": "r²SCAN", "starting_structure": "a measured one from the Crystallography Open Database"}, "ground_state": {"method": "r²SCAN", "program": "our DFT code", "energy_above_hull_meV_per_atom": 0, "magnetic_order": "none"}, "notes_on_the_results": {"notes": ["The highest energy at which K 3p holds most of the states is −10.70 eV, and the next band begins 0.90 eV above that."]}, "run_times": {"this_property": ["Our DFT code, r²SCAN single point with density of states (58 atoms, 48 k-points, 320-point k-mesh for the density of states): 1.9 min on 16 vCPUs (AMD EPYC)."]}}